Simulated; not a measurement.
{"formula": "CuMnHfS4", "space_group": "Imma", "property": "lattice thermal conductivity", "of": {"temperature_K": 600}, "method": {"name": "the phonons' Boltzmann equation with three-phonon, four-phonon and isotope scattering but none by electrons or spins, and wave-like tunnelling between branches, on forces from r²SCAN", "program": "The DFT code, phono3py 4.13 and FourPhonon 1.3, with our own scripts for the force constants", "known_error": "In our test of r²SCAN near 300 K on 7 crystals with such strongly damped phonons, it was typically a factor of 1.4 from the measured value, and mostly too low. None of those was a metal or a magnet, or held hydrogen."}, "notes": ["The crystal is taken as perfectly ordered, and any mixing of its elements on one kind of site, as in a solid solution, would usually lower the conductivity, and greatly if their masses differ widely.", "The conductivity is a mean over directions, for the perfect lattice as it is at 0 K, whether or not that survives to this temperature.", "The force constants were fitted to the forces in 100 randomly displaced supercells, without the long-range forces of Born charges, which need a gap.", "The forces are those of the antiferromagnetic state that was calculated, at 0 K. Heat that the spins carry is left out, and so is their scattering of phonons. That scattering would lower the lattice's part, above all where the spins are disordered.", "In r²SCAN the crystal has no gap, or one of under 0.1 eV. Heat that electrons carry, which is most of a good metal's, is left out, and so is their scattering of phonons. In our test, InAs, InSb and black phosphorus, whose calculated gaps are under 0.1 eV, came within 13% of their measured conductivities. Cu, TiC and θ-TaN came within 15% of the lattice's part in published calculations that have that scattering, but W was 4 times as high. Al was about 2 to 3.5 times as high as published even without it. TiN, HfN, TaC and NbC, which were checked for their high values, were 4 to 9 times as high as published lattice parts.", "The strongest bonds set the cubic forces' share, which says little of a loosely held atom.", "The carriers' medians are weighted by the heat that each mode carries, and that of the free path needn't be the product of the other two. These medians follow whichever modes still carry the heat, so more scattering can raise them.", "Branches are counted from the lowest at each wavevector.", "The phonons' mesh has 630 wavevectors, and a listed mode's share of the heat is that of all its equivalent wavevectors together. The modes nearest Γ also stand for the longer waves that the mesh misses, so their shares, and those of the lowest frequencies, depend on the mesh. The four-phonon rates are sampled at random, so the lifetime and share of a mode that is scattered mostly that way can be far off.", "Tunnelling between branches is in the conductivity, and is left out of the shares of the heat and of the medians.", "An element's sites are numbered in the order in which the structure lists them.", "The heat capacity and the diffusivity too are the vibrations' alone.", "The supercells' electrons are smeared by 0.2 eV, which weakens any anomaly that comes from the Fermi surface.", "Wavevectors q are in the reciprocal axes of the conventional cell.", "The values leave out spin–orbit coupling.", "The remaining notes are on the crystal's structure and ground state.", "r²SCAN can give a metal moments that are too large, or that the real one lacks, and can choose the wrong order."], "caution": "Some of these results are doubtful; see the notes after them.", "values": {"conductivity_W_per_m_K": 1.8, "conductivity_by_axis_W_per_m_K": {"a": 2.2, "b": 1.9, "c": 1.4}, "isotopically_pure_conductivity_W_per_m_K": 1.8, "conductivity_in_100_nm_grains_W_per_m_K": 1.3, "conductivity_by_axis_within_one_100_nm_grain_W_per_m_K": {"a": 1.6, "b": 1.2, "c": 0.95}, "frequency_below_which_heat_is_carried_in_100_nm_grains_cm-1": {"50%": 44, "90%": 154}, "percent_of_heat_by_the_lowest_three_branches_in_100_nm_grains": 70, "lattice_thermal_diffusivity_mm2_per_s": 0.86, "isochoric_heat_capacity_MJ_per_m3_K": 2.12, "heat_carriers": {"median_free_path_nm": 38, "median_speed_km_per_s": 2.5, "median_lifetime_ps": 12, "percent_of_heat_capacity_that_carries_half_the_heat": 0.26}, "frequency_below_which_heat_is_carried_cm-1": {"50%": 35, "90%": 106}, "percent_of_heat_by_frequency_cm-1": {"0 to 25": 30, "25 to 50": 46, "50 to 75": 10, "75 to 100": 4, "100 to 125": 3, "125 to 150": 1, "150 to 175": 1, "175 to 200": 0, "200 to 225": 2, "over 225": 4}, "percent_of_heat_by_branch": {"1": 22, "2": 38, "3": 21, "4": 1, "5": 5, "6": 1, "7 to 42": 13}, "modes_that_carry_the_most_heat": [{"branch": 2, "at": "q = (0, 1/9, 0)", "equivalent_wavevectors": 2, "frequency_cm-1": 15, "speed_km_per_s": 2.8, "lifetime_ps": 170, "percent_of_heat": 6.1}, {"branch": 3, "at": "q = (1/7, 0, 0)", "equivalent_wavevectors": 2, "frequency_cm-1": 35, "speed_km_per_s": 5.2, "lifetime_ps": 24, "percent_of_heat": 4.3}, {"branch": 3, "at": "q = (0, 1/9, 0)", "equivalent_wavevectors": 2, "frequency_cm-1": 26, "speed_km_per_s": 4.7, "lifetime_ps": 39, "percent_of_heat": 4.1}, {"branch": 2, "at": "q = (0, 0, 1/5)", "equivalent_wavevectors": 2, "frequency_cm-1": 18, "speed_km_per_s": 2.7, "lifetime_ps": 74, "percent_of_heat": 3.3}, {"branch": 1, "at": "q = (0, 0, 1/5)", "equivalent_wavevectors": 2, "frequency_cm-1": 17, "speed_km_per_s": 2.5, "lifetime_ps": 76, "percent_of_heat": 2.9}, {"branch": 1, "at": "q = (1/7, 1/9, 0)", "equivalent_wavevectors": 4, "frequency_cm-1": 23, "speed_km_per_s": 2.5, "lifetime_ps": 46, "percent_of_heat": 2.9}, {"branch": 2, "at": "q = (1/7, 1/9, 0)", "equivalent_wavevectors": 4, "frequency_cm-1": 24, "speed_km_per_s": 2.8, "lifetime_ps": 35, "percent_of_heat": 2.9}, {"branch": 2, "at": "q = (1/7, 1/9, 1/5)", "equivalent_wavevectors": 8, "frequency_cm-1": 30, "speed_km_per_s": 2.7, "lifetime_ps": 22, "percent_of_heat": 2.8}], "heat_capacity_weighted_anharmonic_linewidth_percent_of_frequency": 7.1, "cubic_forces_at_classical_thermal_displacements_percent_of_harmonic": 29, "four_phonon_percent_of_heat_carrying_phonons_scattering": 19, "tunnelling_percent_of_conductivity": 15}, "structure": {"cell": {"a": 7.162, "b": 7.097, "c": 10.498}, "sites": [["Cu", "4e", 0, 0.25, 0.6124], ["Mn", "4a", 0, 0, 0], ["Hf", "4c", 0.25, 0.25, 0.25], ["S", "8h", 0, 0.0014, 0.2506], ["S", "8i", 0.2308, 0.25, 1.005]], "relaxed_in": "r²SCAN", "starting_structure": "a calculated one, made by putting other elements into a structure from the Materials Project or the Crystallography Open Database and relaxing it with the learned potential PET-OMat"}, "ground_state": {"method": "r²SCAN", "program": "dft", "energy_above_hull_meV_per_atom": 2, "magnetic_order": "antiferromagnetic", "kind_of_order_is_decided_in_this_method": false}, "notes_on_the_results": {"notes": ["The conductivity would be 21% higher without four-phonon scattering, and unchanged in the relaxation-time approximation.", "Our own correction for the longest sound waves, which phono3py's mesh samples poorly, gives 16% of the conductivity.", "The grains' walls are taken to scatter every phonon. The conductivity in grains includes 0.27 W/(m K) of tunnelling, which was calculated again with the walls' scattering added to the modes' widths. The values by axis within one grain include tunnelling.", "Tunnelling isn't calculated again for the mean values without four-phonon scattering and with one isotope of each element, but is held at 0.27 W/(m K).", "By the fitted force constants, the lowest optical mode at Γ is 58 cm⁻¹, moving the atoms mostly along c, with 84% of its kinetic energy on Hf; and the lowest mode of the waves that double the cell, at q = (0, 1/2, 1/2), is 38 cm⁻¹, with 64% of its kinetic energy on Hf, 19% on S (11% on S2) and 10% on Cu. Under 40 cm⁻¹ the fit can be off by tens of cm⁻¹, and can hide a weak instability. A mode can be low because its atoms are heavy, so these shares needn't show which atom is held most loosely.", "At 600 K its phonons are strongly damped. Heat then also shifts their frequencies, which is left out, and can change the value by a third or more.", "A separate calculation of its harmonic spectrum, by frozen waves, found no imaginary mode at its own wavevectors.", "The remaining notes are on the crystal's structure and ground state.", "The magnetic order is undecided, since the lowest states are too close to rank with confidence.", "Against the structure on which the magnetic orders were first compared, the lowest one's relaxation strains the crystal by up to 3.2% and shifts atoms by up to 0.06 Å.", "The ground state's bands, in r²SCAN, touch or overlap only slightly, and that functional can close a real gap."]}, "run_times": {"this_property": ["Drawing of randomly displaced supercells: 1 s on 4 vCPUs (AMD EPYC).", "r²SCAN single point, 104 runs (spin-polarised): from 38 s (42 atoms, 24 k-points) to 3.7 min (70 atoms, 36 k-points) on 16 vCPUs (AMD EPYC), summing to 2.5 h.", "phono3py and FourPhonon, phonon Boltzmann transport with three-phonon scattering and randomly sampled four-phonon processes, after a fit of force constants to given forces (14 atoms, 630 three-phonon q-points): 4.6 min on 16 vCPUs (AMD EPYC).", "Together these used 42 vCPU-hours."]}}